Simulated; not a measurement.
{"formula": "Ba3SrBiO6", "space_group": "R-3", "property": "vacancy", "of": {"defect": "O vacancy", "site": ["O", "18f", 0.0183, 0.1858, 0.3837], "charge": 0}, "method": {"name": "r²SCAN supercell, relaxed in a fixed cell", "program": "dft", "known_error": "In 25 pure metals the vacancy's energy was 0.3 eV from the measured one on average and up to 1.1 eV off, and O's in twelve oxides 0.8 eV and up to 1.9; no alloy or metallic compound was checked, and of magnetic compounds only two oxides, whose O vacancies were 0.3 and 0.9 eV too high."}, "notes": ["It is in a supercell of 66 atoms that repeats every 10.6 Å.", "In the compound the chemical potential of O is at most its element's, and wherever it is lower, the vacancy costs less by as much.", "Only the neutral defect was calculated, though in a crystal with a gap a charged one may cost less.", "An element's sites are numbered in the order in which the structure lists them.", "The values leave out spin–orbit coupling."], "values": {"formation_energy_with_its_atom_put_in_its_element_eV": 2.71, "element_as": "O₂ molecules", "change_of_net_moment_muB": 0.0}, "structure": {"cell": {"a": 10.605, "c": 12.554}, "sites": [["Ba", "18f", 0.0043, 0.3608, 0.2489], ["Sr", "6c", 0, 0, 0.2524], ["Bi", "3a", 0, 0, 0], ["Bi", "3b", 0, 0, 0.5], ["O", "18f", 0.0183, 0.1858, 0.3837], ["O", "18f", 0.0273, 0.8525, 0.899]], "relaxed_in": "r²SCAN", "starting_structure": "a guess, made by putting other elements into another crystal's structure, and relaxing or resizing it with learned potentials"}, "ground_state": {"method": "r²SCAN", "program": "dft", "energy_above_hull_meV_per_atom": 7, "magnetic_order": "none"}, "notes_on_the_results": {"notes": ["Of the sites that DFT relaxed, the cheapest is O1. With no atom moved, it would take 4.88 eV in a run without spin, and perhaps far less with spin. In the unrelaxed cell, electrons or holes crowd the bands, for which our own rough estimate has taken 0.37 eV off. Without such corrections, relaxing gains 2.54 eV.", "Relaxing moves the nearest atoms: 1 Bi by 0.14 Å inwards; 1 Sr by 0.19 Å outwards; 1 Ba by 0.17 Å outwards. The only distance that shortens by 0.4 Å or more, to under 3.6 Å, is O–O, from 3.47 to 3.04 Å. One further O atom moves by 0.9 Å.", "The crystal's gap in r²SCAN is 0.77 eV, and the vacancy leaves no level deep in it, and no free electrons or holes. Its filled levels lie in the valence band or near it, so any electrons that it frees lie that low, which doesn't rule out a deep donor.", "The vacancy is set against the supercell relaxed without it, which lies 0.20 eV under the undistorted crystal. One O lies 7.4 Å away, about as far as the supercell reaches, yet its bond to one Bi, which is 5.2 Å from the defect, goes from 2.28 to 2.15 Å. So the distortion may be that of the defect and its copies together, and a lone one's may differ. A learned potential (PET-OMat) gave DFT its first guesses, and found no other low minimum by pushing the atoms around this vacancy. From the undistorted crystal, DFT reached the same energy. Also relaxed: O2, 0.22 eV higher (its largest move is O's 0.36 Å).", "The remaining notes are on the crystal's structure and ground state.", "At its size, the gap in r²SCAN is typically 20 to 40% too narrow, by our tests, and can be under half the real one."]}, "run_times": {"this_property": ["The learned potential PET-OMat, relaxations of a supercell with a vacancy (65 atoms, 2 defect positions): 32 s on 16 vCPUs (Intel Xeon).", "r²SCAN relaxation in a fixed cell, 5 runs (9 k-points): from 84 s (66 atoms, 10 steps) to 2.6 min (65 atoms, 17 steps) on 16 vCPUs (Intel Xeon), summing to 9.7 min.", "r²SCAN single point, 12 runs: from 30 s (65 atoms, 9 k-points) to 2.3 min (65 atoms, 36 k-points) on 16 vCPUs (Intel Xeon), summing to 15 min.", "r²SCAN single point (22 atoms, 27 k-points): 15 s on 4 vCPUs (Intel Xeon).", "Together these used 6.6 vCPU-hours.", "Its runs, timed or not, include those on the perfect crystal, but not any shared ones behind its element's energy."]}}